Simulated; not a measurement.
{"formula": "La2YNi2", "space_group": "P4/mbm", "property": "plasma frequency and Fermi velocity", "method": {"name": "r²SCAN", "program": "The DFT code and BoltzTraP2 26.3.1", "known_error": "In our tests on 28 metals, its plasma frequencies missed the measured ones by 13% in the median and were mostly too high, most of all in the magnets Fe and FeSn, at 1.7 and 2.6 times the measured."}, "notes": ["BoltzTraP2 interpolated the bands from 1440 irreducible k-points. The sums over the Fermi surface are at 300 K, without spin–orbit coupling. The plasma frequency is Drude's, unscreened. All electrons are taken to have one mean free path λ, which isn't calculated. Correlations that make electrons heavier are left out."], "structure": {"cell": {"a": 7.769, "c": 3.974}, "sites": [["La", "4g", 0.1663, 0.6663, 0], ["Y", "2b", 0, 0, 0.5], ["Ni", "4h", 0.3786, 0.8786, 0.5]], "relaxed_in": "r²SCAN", "starting_structure": "a calculated one from the Alexandria database"}, "values": {"plasma_frequency_eV": 2.78, "rms_fermi_velocity_1e5_m_per_s": 2.72, "resistivity_times_mean_free_path_1e-16_ohm_m2": 18.8, "lowest_plasma_frequency_eV": 2.54, "highest_plasma_frequency_eV": 3.21, "resistivity_times_mean_free_path_along_best_axis_1e-16_ohm_m2": 14.9, "resistivity_times_mean_free_path_along_worst_axis_1e-16_ohm_m2": 21.8}, "ground_state": {"method": "r²SCAN", "program": "dft", "energy_above_hull_meV_per_atom": 96, "magnetic_order": "none"}, "notes_on_the_results": {"notes": ["The plasma frequency is 2.54 eV in the ab plane and 3.21 along c, with a root mean square of 2.78. On their own k-mesh, these sums have 0.96 states per eV and atom at the Fermi level.", "The resistivity times λ is 21.8 × 10⁻¹⁶ Ω m² in the ab plane and 14.9 along c, with a harmonic mean of 18.8."]}, "run_times": {"this_property": ["r²SCAN single point with band energies (10 atoms, 180 k-points, bands at 42 k-points): 26 s on 4 vCPUs (Intel Xeon).", "r²SCAN single point with band energies, 9 runs (10 atoms, 180 k-points): from 14 s (bands at 236 k-points) to 45 s (bands at 320 k-points) on 16 vCPUs, summing to 3.5 min.", "BoltzTraP2, band interpolation and Boltzmann transport, 5 runs (10 atoms, 8 bands): from 2 s (100 irreducible k-points) to 15 s (1,440 irreducible k-points) on 4 vCPUs (AMD EPYC), summing to 27 s.", "Together these used 59 vCPU-minutes."]}}